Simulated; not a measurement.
{"formula": "CuScSnS3", "space_group": "Cmcm", "property": "orbital make-up of the electronic states", "method": {"name": "r²SCAN, with Löwdin's projections of the states", "program": "our DFT code", "known_error": "In our tests on 61 crystals, our DFT code and VASP agreed within 0.05 eV on a centre and 1 point on a share nine times in ten, but another choice of orbitals often changes a share by 10 to 60% of itself, and typically moves a centre by 0.1 eV, or by 0.3 for an early metal's d and 0.7 for a metal's p."}, "notes": ["Our DFT code projects the states on free atoms' orbitals, made orthogonal by Löwdin's method, and our own script averages over energy, so counts and shares are approximate.", "A shell's centre is the mean energy of the middle 80% of its filled states, over all its element's atoms, and its marks are the means around their 10% and 90% points. Its count includes its share of the bonds, so a formally empty shell has one too.", "Energies are from the valence-band top, and states are counted down to −12 eV, or −17 for Sc 3d, Sn 5s, Sn 5p and S 3p. A shell may have gaps between its marks, so its centre is a mean and needn't be a level. Weight in a distant band can pull a mark far out, and the centre too.", "The shares of the highest filled and the lowest empty state are means over any states that are degenerate with them. Those within 0.3 eV can differ, since a flatter band nearby can outweigh that state.", "The rest of the states lies in shells that aren't named, such as most elements' outer s, or in no orbital, as between the atoms. Most metals' empty p shells aren't projected on, so their neighbours' counts and shares take in part of that weight.", "The d shell of Sc is wide enough to take in part of the neighbours' states, so its weight in the filled states can be too high.", "These states are calculated without spin–orbit coupling, which would split Sn 5p.", "The remaining notes are on the crystal's structure and ground state.", "r²SCAN puts Cu's and Ag's filled d levels too high, so such a compound's gap is typically 0.6 to 1.1 eV too narrow, and can close."], "values": {"filled_shells": {"Cu 3d": {"electrons_per_atom": 9.7, "centre_eV": -2.47, "lower_mark_eV": -4.2, "upper_mark_eV": -1.0}, "Sc 3d": {"electrons_per_atom": 1.7, "centre_eV": null, "lower_mark_eV": null, "upper_mark_eV": -1.1}, "Sn 5s": {"electrons_per_atom": 1.9, "centre_eV": -5.92, "lower_mark_eV": -8.5, "upper_mark_eV": -1.6}, "Sn 5p": {"electrons_per_atom": 1.5, "centre_eV": null, "lower_mark_eV": null, "upper_mark_eV": -1.7}, "S 3p": {"electrons_per_atom": 4.8, "centre_eV": -3.44, "lower_mark_eV": -5.7, "upper_mark_eV": -1.1}}, "shares_within_0.3_eV_of_the_valence_band_top_percent": {"S 3p": 55, "Cu 3d": 25, "Sn 5s": 11, "Sc 3d": 5, "Sn 5p": 2, "the rest": 3}, "shares_within_0.3_eV_of_the_conduction_band_bottom_percent": {"Sc 3d": 44, "Sn 5p": 34, "S 3p": 8, "Cu 3d": 3, "the rest": 11}, "shares_of_the_highest_filled_state_percent": {"S 3p": 52, "Cu 3d": 27, "Sn 5s": 17, "Sn 5p": 1, "the rest": 4}, "shares_of_the_lowest_empty_state_percent": {"Sc 3d": 43, "Sn 5p": 35, "S 3p": 7, "Cu 3d": 3, "the rest": 11}}, "structure": {"cell": {"a": 3.771, "b": 12.727, "c": 9.72}, "sites": [["Cu", "4c", 0, 0.4692, 0.25], ["Sc", "4a", 0, 0, 0], ["Sn", "4c", 0, 0.7513, 0.25], ["S", "4c", 0, 0.0772, 0.25], ["S", "8f", 0, 0.3651, 0.0594]], "relaxed_in": "r²SCAN", "starting_structure": "a calculated one from the Open Quantum Materials Database"}, "ground_state": {"method": "r²SCAN", "program": "our DFT code", "energy_above_hull_meV_per_atom": 55, "magnetic_order": "none"}, "notes_on_the_results": {"notes": ["Part of Sc 3d lies far down, among the s bands, which pull its lower mark down to −10.0 eV, and can pull its centre too, which comes out at −3.38 eV, so neither is given as a value.", "Part of Sn 5p lies far down, among the s bands, which pull its lower mark down to −13.4 eV, and can pull its centre too, which comes out at −5.34 eV, so neither is given as a value."]}, "run_times": {"this_property": ["Our DFT code, r²SCAN single point with density of states (12 atoms, 147 k-points, 1,350-point k-mesh for the density of states): 33 s on 16 vCPUs (Intel Xeon)."]}}